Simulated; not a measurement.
{"formula": "Mn3InC", "space_group": "Pm-3m", "property": "optical response and colour of a metal", "method": {"name": "r²SCAN", "program": "dft", "known_error": "In our tests on 21 metals, its reflectance near 633 nm missed the measured one by 4 percentage points in the median, but by 19 to 28 in copper, TiN and AuAl₂, and in an earlier test by 38 in VN."}, "notes": ["The spectrum is that of independent particles, without local fields or spin–orbit coupling. The free electrons' damping isn't calculated, but taken as 0.1 eV. The transitions between bands are smeared by 0.1 eV, and their lifetimes, which would smooth peaks and dips, are left out.", "A reflectance is a flat surface's at normal incidence, and the colour is that of its mirror reflection in daylight. They and ε are means over polarisations. The film is free-standing and has that mean ε, and the sunlight is AM1.5G. The sphere is far smaller than the wavelength, and a value for a range is a mean over photon energy. The dip is the lowest clear local minimum from 390 to 750 nm, and its place is only rough.", "These are the figures of the magnetic order that is given, and can change much with that order. The plasma energy and colour can be far off if the moments are false. Its magnetic order, with its orbitals, has less symmetry than the structure, and so adds to any difference between polarisations. Domains, or warmth, would average that part out.", "The lowest plasmon is taken as the first energy at which ε₁ rises through zero with an ε₂ under 2, or under 5 if that zero is sharp. The strongest peak of energy loss can lie far higher. Over 8 eV ε₁ often grazes zero, so the plasmon can be many eV wide, and another zero could have counted. Its energy hasn't been tested against measurement.", "The remaining notes are on the crystal's structure and ground state.", "r²SCAN can give a metal moments that are too large, or that the real one lacks, and can choose the wrong order.", "r²SCAN's large moments on Mn made several metals' volumes over 5% too large in our tests."], "caution": "The crystal's structure or ground state is in some doubt; see the notes after the results.", "structure": {"cell": {"a": 4.085}, "sites": [["Mn", "3c", 0, 0.5, 0.5], ["In", "1a", 0, 0, 0], ["C", "1b", 0.5, 0.5, 0.5]], "relaxed_in": "r²SCAN", "starting_structure": "a calculated one from the Materials Project"}, "values": {"unscreened_plasma_energy_of_free_electrons_eV": 2.32, "polarisation_of_plasmon_and_onset": "in the direction in which the crystal conducts best", "lowest_plasmon_eV": 14.7, "interband_onset_eV": null, "reflectance_percent": {"450 nm": 44, "550 nm": 46, "633 nm": 51, "650 nm": 53}, "permittivity_at_633_nm": {"ε1": 1.6, "ε2": 19}, "dip_in_reflectance": {"wavelength_nm": 420, "reflectance_percent": 41}, "interband_ε2": {"0.5 eV": 29, "0.75 eV": 23, "1 eV": 24, "1.25 eV": 22, "1.5 eV": 22, "2 eV": 18, "3 eV": 13, "5 eV": 8.6}, "colour_CIELAB": {"L*": 75, "a*": 0, "b*": 3, "C*": 3}, "sunlight_absorbed_by_an_opaque_piece_percent": 50, "daylight_through_a_10_nm_film_percent": 26, "width_of_hyperbolic_range_eV": null, "absorption_of_a_small_sphere_in_water_um2_per_um3": {"400 to 700 nm": 14, "700 to 1350 nm": 4.3}, "mean_interband_ε2_from_800_to_2500_nm": 24}, "ground_state": {"method": "r²SCAN", "program": "dft", "energy_above_hull_meV_per_atom": 0, "magnetic_order": "antiferromagnetic", "kind_of_order_is_decided_in_this_method": false}, "notes_on_the_results": {"notes": ["The free electrons' plasma energy is 2.32 eV (2.7 along c, 2.1 along b and 2.1 along a). The plasmon is given for light polarised in the direction in which the crystal conducts best. That polarisation's ε₁ first rises through zero at 0.45 eV, but with an ε₂ of 28 that is too damped to count as a plasmon. The lowest zero that is sharp, or has little loss, is the plasmon at 14.70 eV.", "For light polarised in the direction in which the crystal conducts best, the ε₂ of the transitions between bands is already over 1 at 0.3 eV, the lowest energy that is looked at, so no onset is given. A clear window, in which it stays under 1 just above the plasmon, is looked for only where the plasmon lies under 5 eV.", "At 633 nm, by axis, ε is −1.6 + 23i along c, 3.2 + 17i along b and 3.2 + 17i along a. Depending on the polarisation, the reflectance runs from 48 to 57%, a contrast of 9 points.", "The absorption of a small sphere of it in water has no strong, clear peak between 0.5 and 5 eV, but rises to 57 μm² per μm³ by 5 eV. The sphere's plasmon needs ε₁ near −3.5 and a small ε₂.", "From 3.99 eV to 4.25 eV, ε₁ is negative for one polarisation and positive for another, and that is the widest of several such stretches. But to count as hyperbolic it has to be larger in size than ε₂ in both, and no such range is 0.05 eV wide. Within that stretch it comes nearest at 4.11 eV, where ε is −1.0 + 9.6i along c and 1.0 + 10i along b.", "The order of its spins splits polarisations that the structure makes alike, so its contrast between polarisations and any hyperbolic range may owe something to that order, and aren't given as values.", "The remaining notes are on the crystal's structure and ground state.", "The magnetic order is undecided, since the lowest states are too close to rank with confidence.", "In its magnetic order, a distortion strains the crystal by up to 1.9% and shifts atoms by up to 0.02 Å, which is averaged out in the structure that is given."]}, "run_times": {"this_property": ["r²SCAN single point with independent-particle optics (10 atoms, 864 k-points, 73 empty bands, spin-polarised): 12 min on 16 vCPUs (AMD EPYC)."]}}